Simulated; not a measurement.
{"formula": "Ti5SiSb2", "space_group": "I4/mcm", "property": "electric field gradients and quadrupole couplings", "method": {"name": "r²SCAN", "program": "dft", "known_error": "In our tests on 74 crystals, 83 quadrupole couplings of various elements lay typically 10% from the measured ones, and within 25% four times in five, though small ones can be far off."}, "notes": ["The gradients are for atoms at rest. Vzz is the tensor's principal value of largest size. A coupling is the size of eQVzz/h, for the isotope's tabulated quadrupole moment Q (Stone, IAEA, INDC(NDS)-0833, 2021). A site's number counts its element's sites in the structure's order.", "Spin–orbit coupling is left out, which can move the gradients at and beside Sb. In our tests it moved some heavy elements' by next to nothing, and Bi's in Bi₂Se₃ by over half."], "caution": "Some of these results are doubtful; see the notes after them.", "structure": {"cell": {"a": 10.409, "c": 5.1}, "sites": [["Ti", "4b", 0, 0.5, 0.25], ["Ti", "16k", 0.073, 0.2088, 0], ["Si", "4a", 0, 0, 0.25], ["Sb", "8h", 0.1638, 0.6638, 0]], "relaxed_in": "r²SCAN", "starting_structure": "a calculated one from the Materials Project"}, "values": {"sites": {"Ti1": {"Vzz_1e21_V_per_m2": -1.23, "asymmetry": 0.0, "isotope": "49Ti", "quadrupole_coupling_size_MHz": 7.34, "highest_NQR_line_MHz": 1.57}, "Ti2": {"Vzz_1e21_V_per_m2": 1.32, "asymmetry": 0.12, "isotope": "49Ti", "quadrupole_coupling_size_MHz": 7.91, "highest_NQR_line_MHz": 1.69}, "Si": {"Vzz_1e21_V_per_m2": 3.67, "asymmetry": 0.0}, "Sb": {"Vzz_1e21_V_per_m2": 12.6, "asymmetry": 0.88, "Vzz_axis": "along c", "isotope": "121Sb", "quadrupole_coupling_size_MHz": 165, "highest_NQR_line_MHz": 44.6}}}, "ground_state": {"method": "r²SCAN", "program": "dft", "energy_above_hull_meV_per_atom": 0, "magnetic_order": "none"}, "notes_on_the_results": {"notes": ["By Löwdin's projections, Sb's p orbital along the axis of Vzz holds 1.26 electrons, and the two across it 1.30 each on average. These counts move charge from anions to cations, so they compare only between sites with like neighbours, and to about 0.03 electron. In our tests an imbalance of under 0.2 electron followed the gradient poorly.", "At Ti1, Ti2 and Si, a coarser mesh of k-points may change the gradient by up to a quarter, or by 0.04 × 10²¹ V/m² where it is small.", "Where the asymmetry is near 1, Vzz's sign and axis say little."]}, "run_times": {"this_property": ["r²SCAN single point with electric field gradients (16 atoms, 648 k-points): 11 s on 16 vCPUs (AMD EPYC).", "r²SCAN single point with electric field gradients (16 atoms, 320 k-points): 26 s on 4 vCPUs (AMD EPYC).", "r²SCAN single point (16 atoms, 320 k-points): 38 s on 4 vCPUs (AMD EPYC).", "Together these used 7.2 vCPU-minutes."]}}